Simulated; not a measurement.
{"formula": "SrLaCrSnO6", "space_group": "Pc", "property": "refractive index and optical absorption", "method": {"name": "r²SCAN+U by independent particles, moved to HSE06's gap, without excitons, local fields, phonons or spin–orbit coupling", "program": "dft", "known_error": "We have no test on magnets, and in our tests on 54 other crystals with direct gaps over 1.2 eV, it missed the refractive index measured below the gap by 3% on average."}, "notes": ["In a magnet one shift for all transitions is crude, and those within an ion's own shell, which colour many such crystals, are missing. r²SCAN+U misplaces the f levels of La, so the transitions from or to them are unreliable.", "The onsets share the error of HSE06's gap. In our tests on 44 magnetic insulators of 3d metals, HSE06 missed the measured gap, mostly an edge of absorption, by 0.7 eV on average, and was usually too wide.", "Coordinates of k are in the reciprocal axes of the conventional cell.", "The remaining notes are on the crystal's structure and ground state.", "In our tests on oxides, the gap in r²SCAN with a U missed measured ones by 0.5 eV on average, and was about as often too wide as too narrow.", "r²SCAN+U can choose the wrong magnetic order, or give one to a crystal that really has none."], "values": {"refractive_index_at_long_wavelengths": 2.03, "electronic_permittivity": 4.11, "refractive_index_at_589_nm": 2.07, "refractive_index_at_589_nm_by_polarisation": {"perpendicular to the ab plane": 2.06, "along b": 2.06, "along a": 2.08}, "birefringence_at_long_wavelengths": 0.015, "birefringence_at_589_nm": 0.016, "abbe_number": 37, "onset_of_direct_absorption_at_1_per_μm_eV": 4.21, "onset_above_band_gap_eV": 0.43, "onset_of_direct_absorption_at_10_per_μm_eV": 5.8, "direct_absorption_at_589_nm_per_μm": 0, "efficiency_of_an_ideal_solar_cell_0.5_μm_thick_by_direct_absorption_percent": 0.0}, "structure": {"cell": {"a": 5.622, "b": 5.633, "c": 9.716, "beta": 125.2}, "sites": [["Sr", "2a", 0, 0.2256, 0], ["La", "2a", 0.4856, 0.2831, 0.4989], ["Cr", "2a", 0.2449, 0.2493, 0.7498], ["Sn", "2a", 0.7446, 0.247, 0.2495], ["O", "2a", 0.0094, 0.4717, 0.7866], ["O", "2a", 0.0749, 0.0323, 0.2899], ["O", "2a", 0.4284, 0.4767, 0.2126], ["O", "2a", 0.4876, 0.0399, 0.7095], ["O", "2a", 0.5558, 0.2685, 0.9959], ["O", "2a", 0.9186, 0.2393, 0.5029]], "relaxed_in": "r²SCAN+U (U = 1 eV on Cr)", "starting_structure": "a guess, made by putting other elements into a known structure and scaling its cell"}, "ground_state": {"method": "r²SCAN+U", "program": "dft", "energy_above_hull_meV_per_atom": 30, "magnetic_order": "ferromagnetic"}, "notes_on_the_results": {"notes": ["Every transition is moved up by 1.34 eV, which makes the least direct gap 3.79 eV, as in HSE06. That is also its band gap, to within 0.02 eV.", "The transition across r²SCAN+U's least direct gap, at the zone-boundary point k = (0.5, 0.5, −0.5), is forbidden or nearly so: its Kane energy 2|p|²/m is under 0.01 eV. The first transition at that point whose mean Kane energy is 1 eV or more lies 1.80 eV higher.", "Direct absorption that is under 1 per μm, but can still matter in a thick piece, begins at the least direct gap of 3.79 eV.", "The polarisations' onsets lie close together: their spread, from where one reaches 1 per μm to where all do, is 0.03 eV.", "Up to 11 eV, the mean ε₂, smoothed, has peaks of 5.4 at 7.4 eV and 4.9 at 9.5 eV.", "The remaining notes are on the crystal's structure and ground state.", "The gap depends on the magnetic order: on the k-points of the final runs in r²SCAN+U, an order with opposed spins at +0.7 meV per Cr has a gap about 0.3 eV wider than the given order's."]}, "run_times": {"this_property": ["HSE06 single point with band energies (20 atoms, 36 k-points, bands at 6 k-points, spin-polarised): 3.4 min on 16 vCPUs (AMD EPYC).", "r²SCAN+U single point with independent-particle optics, 2 runs (20 atoms, 160 k-points, spin-polarised): 82 s (1 k-point for the optics, 72 empty bands) and 20 min (101 empty bands) on 16 vCPUs (AMD EPYC).", "Together these used 6.7 vCPU-hours."]}}